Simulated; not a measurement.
{"formula": "FeRu", "space_group": "P4/mmm", "property": "electric field gradients and quadrupole couplings", "method": {"name": "r²SCAN", "program": "dft", "known_error": "In our tests on 74 crystals, none a known magnet or with a U, 83 quadrupole couplings lay typically 10% from the measured ones, but small ones can be far off, and in four salts with nearly degenerate d orbitals Fe's Mössbauer splittings were mostly 1.6 to 3 times too large."}, "notes": ["The gradients are for atoms at rest. Vzz is the tensor's principal value of largest size. A coupling is the size of eQVzz/h, for the isotope's tabulated quadrupole moment Q (Stone, IAEA, INDC(NDS)-0833, 2021).", "The remaining notes are on the crystal's structure and ground state.", "r²SCAN puts the magnetic metals Cr, Fe and Co too low in energy beside many of their compounds, so one that has been made can seem unstable, most of all where that element is among its competing phases.", "r²SCAN can give a metal moments that are too large, or that the real one lacks, and can choose the wrong order."], "caution": "Some of these results are doubtful; see the notes after them.", "structure": {"cell": {"a": 2.99, "c": 2.918}, "sites": [["Fe", "1a", 0, 0, 0], ["Ru", "1d", 0.5, 0.5, 0.5]], "relaxed_in": "r²SCAN", "starting_structure": "a calculated one from the Open Quantum Materials Database"}, "values": {"sites": {"Fe": {"Vzz_1e21_V_per_m2": -0.18, "asymmetry": 0.0}, "Ru": {"Vzz_1e21_V_per_m2": 3.36, "asymmetry": 0.0, "Vzz_axis": "along c", "isotope": "101Ru", "quadrupole_coupling_size_MHz": 37.3, "highest_NQR_line_MHz": 11.2}}}, "ground_state": {"method": "r²SCAN", "program": "dft", "energy_above_hull_meV_per_atom": 48, "magnetic_order": "antiferromagnetic"}, "notes_on_the_results": {"notes": ["By Löwdin's projections, Ru's d orbitals hold 7.49 electrons, and dxy + dx²−y² − (dxz + dyz)/2 − dz² is +0.06, with z along the axis of Vzz. These counts move charge from anions to cations, so they compare only between sites with like neighbours, and to about 0.03 electron. A positive imbalance makes Vzz more positive, but uneven p orbitals, which aren't counted, often outweigh it.", "At Fe, a coarser mesh of k-points may change the gradient by up to a quarter, or by 0.04 × 10²¹ V/m² where it is small.", "The gradients are those of the magnetic state, whose order, uneven filling of the orbitals or slight distortion can give a site a gradient or an asymmetry that the structure's symmetry forbids. Where it makes a site's atoms differ, the largest is given. Vzz runs from +0.95 to +3.36 at Ru. An NQR line leaves out the hyperfine field of that order, which would split it.", "The remaining notes are on the crystal's structure and ground state.", "The crystal's relaxation moved far from the starting structure.", "The crystal's structure is within 0.1 Å of space group Pm-3m.", "The crystal's relaxation began in space group Pmma with 4 atoms in the primitive cell, and ended within 0.03 Å of the higher symmetry of space group P4/mmm.", "A non-collinear magnetic order, of which none was calculated, is likely to be lower.", "The ground state leaves out spin–orbit coupling, which is strong on Ru, and can change or remove the moments, and with them the order and any gap."]}, "run_times": {"this_property": ["r²SCAN single point with electric field gradients, 2 runs (16 atoms, spin-polarised): 46 s (432 k-points) and 59 s (880 k-points) on 16 vCPUs (AMD EPYC).", "r²SCAN single point (16 atoms, 432 k-points, spin-polarised): 37 s on 16 vCPUs (AMD EPYC).", "Together these used 38 vCPU-minutes."]}}